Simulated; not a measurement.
{"formula": "Cu3Ru4O12", "space_group": "Im-3", "property": "optical response and colour of a metal", "method": {"name": "r²SCAN+U (U = 3 eV on Cu)", "program": "dft", "known_error": "In our tests on 21 metals, its reflectance near 633 nm missed the measured one by 4 percentage points in the median, but by 19 to 28 in copper, TiN and AuAl₂, and in an earlier test by 38 in VN."}, "notes": ["The spectrum is that of independent particles, without local fields or spin–orbit coupling. The free electrons' damping isn't calculated, but taken as 0.1 eV. The transitions between bands are smeared by 0.1 eV, and their lifetimes, which would smooth peaks and dips, are left out.", "A reflectance is a flat surface's at normal incidence, and the colour is that of its mirror reflection in daylight. They and ε are means over polarisations. The film is free-standing and has that mean ε, and the sunlight is AM1.5G. The sphere is far smaller than the wavelength, and a value for a range is a mean over photon energy.", "These are the figures of the magnetic order that is given, and can change much with that order. The plasma energy and colour can be far off if the moments are false.", "The lowest plasmon is taken as the first energy at which ε₁ rises through zero with an ε₂ under 2, or under 5 if that zero is sharp. The strongest peak of energy loss can lie far higher.", "The remaining notes are on the crystal's structure and ground state.", "r²SCAN+U can choose the wrong magnetic order, or give one to a crystal that really has none."], "caution": "The crystal's structure or ground state is in some doubt; see the notes after the results.", "values": {"unscreened_plasma_energy_of_free_electrons_eV": 3.04, "lowest_plasmon_eV": 1.05, "interband_onset_eV": null, "width_of_clear_window_above_plasmon_eV": 0.0, "reflectance_percent": {"450 nm": 35, "550 nm": 31, "633 nm": 31, "650 nm": 31}, "permittivity_at_633_nm": {"ε1": 6.8, "ε2": 7.3}, "interband_ε2": {"0.5 eV": 5.6, "0.75 eV": 4.4, "1 eV": 1.7, "1.25 eV": 1.6, "1.5 eV": 5.5, "2 eV": 7.1, "3 eV": 7.3, "5 eV": 7.1}, "colour_CIELAB": {"L*": 62, "a*": 2, "b*": -5, "C*": 5}, "sunlight_absorbed_by_an_opaque_piece_percent": 66, "daylight_through_a_10_nm_film_percent": 48, "absorption_of_a_small_sphere_in_water_um2_per_um3": {"400 to 700 nm": 15, "700 to 1350 nm": 9.1}, "mean_interband_ε2_from_800_to_2500_nm": 3.4}, "structure": {"cell": {"a": 7.357}, "sites": [["Cu", "6b", 0, 0.5, 0.5], ["Ru", "8c", 0.25, 0.25, 0.25], ["O", "24g", 0, 0.1811, 0.3134]], "relaxed_in": "r²SCAN+U (U = 3 eV on Cu)", "starting_structure": "a calculated one from the Alexandria database"}, "ground_state": {"method": "r²SCAN+U", "program": "dft", "energy_above_hull_meV_per_atom": 0, "magnetic_order": "ferrimagnetic"}, "notes_on_the_results": {"notes": ["With the transitions between bands, the lowest plasmon lies at 1.05 eV, where the mean ε₁ rises through zero and ε₂, with the free electrons' part, is 2.2. With such a loss a zero counts only if its width is under a fifth of its energy, and this one's width is 0.16 eV, which depends on the assumed damping.", "Up to 8 eV, the mean ε₂ of the transitions between bands has local peaks of 9.5 at 2.7 eV and 7.2 at 4.9 eV. It is already over 1 at 0.3 eV, the lowest energy that is looked at, so no onset is given. It is over 1 at the plasmon, so no clear window, in which it would stay under 1, opens there.", "Between 0.5 and 5 eV, a small sphere of it in water absorbs with its most prominent peak at 0.96 eV, where its cross-section for each volume is 32 μm² per μm³ and ε is −2.7 + 3.0i. By 5 eV that cross-section has risen further, to 50. The sphere's plasmon needs ε₁ near −3.5 and a small ε₂.", "The remaining notes are on the crystal's structure and ground state.", "The crystal comes out as a metal with its U, which suits insulators: a U favours moments, and an order of charges or orbitals that would open a gap can be missed.", "The ground state leaves out spin–orbit coupling, which is strong on Ru, and can change or remove the moments, and with them the order and any gap."]}, "run_times": {"this_property": ["r²SCAN+U single point with independent-particle optics (19 atoms, 8×8×8 k-mesh, 87 empty bands, spin-polarised): 20 min on 16 vCPUs (AMD EPYC)."]}}